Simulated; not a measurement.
{"formula": "Ti2VC2", "space_group": "C2/m", "property": "Raman spectrum", "method": {"name": "harmonic modes at Γ, from force constants by displacements in r²SCAN", "program": "The DFT code, with our own scripts for the modes and their symmetries", "known_error": "In our tests on 8 metals, half of 23 measured Raman lines were met within 2.1%, but three were 13 to 15% off."}, "notes": ["Only a few kinds of bond are examined in naming a mode's motion, so it may also stretch others.", "The lines' areas aren't calculated.", "Scattering by magnons is left out.", "The k-points can move a metal's low modes far: in our tests a denser mesh raised one by half in one metal, and made a large imaginary one real in another.", "The remaining notes are on the crystal's structure and ground state.", "r²SCAN can give a metal moments that are too large, or that the real one lacks, and can choose the wrong order."], "caution": "Some of these results are doubtful; see the notes after them.", "values": {"lines_allowed_by_symmetry": 15, "strongest_line_cm-1": null, "strongest_line_percent_of_area": null, "strongest_line_efficiency_1e-9_per_cm_per_sr": null, "total_efficiency_1e-9_per_cm_per_sr": null, "lines": [{"frequency_cm-1": 210, "symmetry": "Bg", "kinetic_energy_and_motion": "V 95%"}, {"frequency_cm-1": 239, "symmetry": "Ag", "kinetic_energy_and_motion": "Ti 74%, V 20%"}, {"frequency_cm-1": 250, "symmetry": "Ag", "kinetic_energy_and_motion": "V 60%, Ti 39%"}, {"frequency_cm-1": 257, "symmetry": "Bg", "kinetic_energy_and_motion": "Ti 90%"}, {"frequency_cm-1": 304, "symmetry": "Ag", "kinetic_energy_and_motion": "Ti 69%, V 27%"}, {"frequency_cm-1": 310, "symmetry": "Bg", "kinetic_energy_and_motion": "Ti 91%"}, {"frequency_cm-1": 317, "symmetry": "Ag", "kinetic_energy_and_motion": "Ti 70%, V 27%"}, {"frequency_cm-1": 350, "symmetry": "Ag", "kinetic_energy_and_motion": "Ti 91%"}, {"frequency_cm-1": 364, "symmetry": "Ag", "kinetic_energy_and_motion": "Ti 49%, V 46%"}, {"frequency_cm-1": 567, "symmetry": "Bg", "kinetic_energy_and_motion": "C 90%; stretches Ti–C"}, {"frequency_cm-1": 587, "symmetry": "Ag", "kinetic_energy_and_motion": "C 91%; stretches Ti–C and V–C"}, {"frequency_cm-1": 605, "symmetry": "Bg", "kinetic_energy_and_motion": "C 96%; stretches Ti–C"}, {"frequency_cm-1": 631, "symmetry": "Ag", "kinetic_energy_and_motion": "C 95%; stretches V–C and Ti–C"}, {"frequency_cm-1": 674, "symmetry": "Ag", "kinetic_energy_and_motion": "C 95%; stretches Ti–C"}, {"frequency_cm-1": 708, "symmetry": "Ag", "kinetic_energy_and_motion": "C 98%; stretches Ti–C and V–C"}], "optical_modes_by_where_symmetry_allows_them": {"Raman": "10Ag + 5Bg", "infrared": "4Au + 8Bu"}}, "structure": {"cell": {"a": 9.592, "b": 4.34, "c": 5.967, "beta": 111.72}, "sites": [["Ti", "4i", 0.0139, 0, 0.2474], ["Ti", "4i", 0.3329, 0, 0.9169], ["V", "4i", 0.3473, 0, 0.4033], ["C", "4i", 0.1699, 0, 0.0881], ["C", "4i", 0.4958, 0, 0.7401]], "relaxed_in": "r²SCAN", "starting_structure": "a calculated one from the Alexandria database"}, "ground_state": {"method": "r²SCAN", "program": "dft", "energy_above_hull_meV_per_atom": 73, "magnetic_order": "antiferromagnetic"}, "notes_on_the_results": {"notes": ["In r²SCAN the crystal has no gap, so any laser would be in resonance.", "A separate calculation of its harmonic spectrum, by frozen waves, found no imaginary mode at its own wavevectors."]}, "run_times": {"this_property": ["r²SCAN finite-difference Γ-point phonons with their ground state (20 atoms, 432 k-points, spin-polarised): 78 min on 16 vCPUs (Intel Xeon)."]}}